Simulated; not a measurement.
{"formula": "MnFe6Ge", "space_group": "P-6m2", "property": "magnetic moments under pressure", "method": {"name": "r²SCAN, from cells of slightly less and more volume with the shape and atoms relaxed, at 0 K", "program": "dft", "known_error": "In our tests of r²SCAN on three strongly magnetic metals, the net moment's fall with pressure was within 12% of the measured one in two of them, but three times too small in YFe₂, and in 29 crystals whose d ln m/d ln V was 1 or more, another meta-GGA found no magnetic order in half, and typically differed by a factor of two in the rest."}, "notes": ["The remaining notes are on the crystal's structure and ground state.", "r²SCAN puts the magnetic metals Cr, Fe and Co too low in energy beside many of their compounds, so one that has been made can seem unstable, most of all where that element is among its competing phases.", "r²SCAN can give a metal moments that are too large, or that the real one lacks, and can choose the wrong order."], "caution": "Some of these results are doubtful; see the notes after them.", "values": {"log_moment_slope_with_log_volume": 0.86, "hydrostatic_bulk_modulus_GPa": 137}, "structure": {"cell": {"a": 5.163, "c": 4.209}, "sites": [["Mn", "1a", 0, 0, 0], ["Fe", "3j", 0.507, 0.493, 0], ["Fe", "3k", 0.8251, 0.1749, 0.5], ["Ge", "1d", "1/3", "2/3", 0.5]], "relaxed_in": "r²SCAN", "starting_structure": "a calculated one from the Alexandria database"}, "ground_state": {"method": "r²SCAN", "program": "dft", "energy_above_hull_meV_per_atom": 127, "magnetic_order": "ferrimagnetic"}, "notes_on_the_results": {"notes": ["With 2% less and more volume (steps of 0.02 in ln V), and the shape and atoms relaxed, in the same magnetic order, the pressure changes by +2.89 and −2.58 GPa, which is a bulk modulus of 137 GPa. Each 1% of volume changes a by 0.36% and c by 0.28%.", "The integral of the spin density's size, which is 2.52 μB per atom, changes by −1.71% when squeezed and by +1.71% when stretched, so d ln m/d ln V is 0.86. The net moment changes by −0.169 and +0.176 μB per formula unit.", "In this method a strain lowers the structure's energy, so it is mechanically unstable, and these results are for it with its symmetry kept."]}, "run_times": {"this_property": ["r²SCAN relaxation in a fixed cell, 7 runs (8 atoms, 1,200 k-points, spin-polarised): from 18 s (1 step) to 33 s (3 steps) on 16 vCPUs (AMD EPYC), summing to 2.9 min."]}}